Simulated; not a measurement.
{"formula": "GaSe", "space_group": "R3m", "property": "point defect", "of": {"defect": "Sb on Se's site", "site": ["Se", "3a", 0, 0, 0.2853]}, "method": {"name": "DD-RSH-CAM supercell at one k-point, with the atoms relaxed from where r²SCAN+rVV10 left them after a search in PBEsol, and corrected for its size, with r²SCAN+rVV10's changes of energy in a larger supercell of 128 atoms", "program": "VASP 6.6.1, with our DFT code for the band gap and the permittivities, and pydefect 0.10.1 for the correction", "known_error": "Four deep acceptors' levels were 0.4 to 1.2 eV deeper than measured; those tests had no larger supercell and no relaxation in the hybrid."}, "notes": ["An element's sites are numbered in the order in which the structure lists them.", "The remaining notes are on the crystal's structure and ground state.", "The gap in r²SCAN+rVV10 is typically 20 to 30% too narrow, by our tests."], "caution": "Some of these results are doubtful; see the notes after them.", "structure": {"cell": {"a": 3.755, "c": 24.09}, "sites": [["Ga", "3a", 0, 0, 0], ["Ga", "3a", 0, 0, 0.1009], ["Se", "3a", 0, 0, 0.2853], ["Se", "3a", 0, 0, 0.4823]], "relaxed_in": "r²SCAN+rVV10", "starting_structure": "a calculated one from the Materials Project"}, "values": {"stable_charges": null, "transition_levels": null}, "ground_state": {"method": "r²SCAN+rVV10", "program": "our DFT code", "energy_above_hull_meV_per_atom": 0, "magnetic_order": "none"}, "notes_on_the_results": {"notes": ["Charges from +1 to −1 were calculated, in a supercell of 48 atoms whose images lie 11.2 Å apart. There, at one mean-value k-point, away from Γ, VASP relaxed 14 defect structures with PBEsol, and then, with r²SCAN+rVV10, the best at each charge that the defect held. A relaxation stops, often at its first step in the second functional, once it is predicted to gain under 4 meV more in the first or 8 meV in the second, and that gain is counted. One that runs out of steps may have up to 50 meV left. The size correction (after Kumagai and Oba) uses a static permittivity of 6.1 to 10.4 by axis. Each of two sites of Se had its own search through the charges. The numbers here are for the site Se1, on which the defect costs least in r²SCAN+rVV10, to within 0.05 eV, at a charge of 0.", "VASP then relaxed the perfect cell and two of the defect's structures in DD-RSH-CAM, on the same lattice but without dispersion forces. The perfect cell's atoms moved by up to 0.02 Å, which gained 0.07 eV, and the defect's structures were given the same moves beforehand. The valence-band top is the perfect cell's highest level, moved by r²SCAN's step from its k-point to the true top. The gap of 2.15 eV is DD-RSH-CAM's by our DFT code on r²SCAN's structure, less the 0.02 eV by which relaxing narrowed it at the cell's k-point. DD-RSH-CAM's share of exact exchange falls from 100% at short range to 15% at long range, which is the inverse of the crystal's electronic permittivity, and is half way between at 0.4 Å.", "With r²SCAN+rVV10, VASP also relaxed the states that are stable or nearly so in a larger supercell, of 128 atoms whose images lie 15.0 Å apart, and corrected them likewise. That changed their energies by +0.13 eV at 0 and +0.03 eV at −1. DD-RSH-CAM wasn't run in that cell, and its energies at those charges are given the same changes.", "Its levels in DD-RSH-CAM aren't settled, since at a charge of 0 a carrier has a wide orbital, which in so small a cell gains up to 0.3 eV too much by exchange with itself.", "Counting from the valence-band top, the study from r²SCAN+rVV10's energies, in HSE06's gap of 1.8 eV, has (0/−1) at 0.14 eV. That puts (0/−1) 1.70 eV below HSE06's conduction-band bottom.", "These further numbers aren't settled. By DD-RSH-CAM's own states, at 0 and −1, (0/−1) lies 0.45 eV above the valence-band top. The energy of so spread a hole depends on the cell. At its one k-point, the perfect crystal's highest filled level lies 0.20 eV below the valence-band top, and the hole gains up to 0.25 eV by exchange with itself."]}, "run_times": {"this_property": ["Our DFT code, r²SCAN DFPT permittivity and Born charges with their ground state (4 atoms, 256 k-points, 864-point k-mesh for the density and further k-points of its own for the field's response): 65 s on 4 vCPUs (AMD EPYC 9R14).", "Our DFT code, RPA@r²SCAN dielectric matrix at one q-point with its ground state (4 atoms, 4 k-points, 880 empty bands, 150 eV screening cutoff): 8 s on 4 vCPUs (AMD EPYC).", "Our DFT code, DD-RSH-CAM single point (4 atoms, 196 k-points): 30 s on 16 vCPUs (AMD EPYC).", "Our DFT code, DD-RSH-CAM's screened stand-in single point with band energies (4 atoms, 196 k-points, bands at 3 k-points): 50 s on 16 vCPUs (AMD EPYC).", "Our DFT code, r²SCAN single point, 2 runs (4 atoms): 5 s (100 k-points) and 12 s (400 k-points) on 4 vCPUs.", "Our DFT code, r²SCAN single point with band energies, 4 runs (4 atoms): from 7 s (100 k-points, bands at 25 k-points) to 11 s (100 k-points, bands at 80 k-points) on 4 vCPUs, summing to 36 s.", "Our DFT code, HSE06 single point with band energies (4 atoms, 196 k-points, bands at 2 k-points): 23 s on 16 vCPUs (AMD EPYC).", "Our DFT code, r²SCAN DFPT Γ-point phonons, permittivity and Born charges with their ground state (4 atoms, 256 k-points, 864-point k-mesh for the density and further k-points of its own for the field's response): 31 s on 16 vCPUs (AMD EPYC).", "pydefect, finite-size charge corrections, 14 runs: 2 to 3 s each on 4 vCPUs, summing to 29 s.", "Its runs, timed or not, include those on the perfect crystal, and the semilocal search for the defect's structures."]}}